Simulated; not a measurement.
{"subject": "Diffusion of B as an interstitial, or on a site beside an interstitial Si atom, at charge 0, along the Σ11 (332)[1-10] symmetric tilt boundary of Si (diamond)", "series": ["Interstitials diffusing along the Σ11 (332)[1-10] symmetric tilt boundary of Si (diamond), in which the moving element or its charge changes", "Diffusion of B as an interstitial, or on a site beside an interstitial Si atom, at charge 0, along grain boundaries of Si (diamond), in which the boundary changes"], "method": "Plane-wave PAW r²SCAN, at a cutoff of 300 eV, with no spin–orbit coupling, zero-point energy, tunnelling or entropy. The periodic cell has 300 sites and one defect, 11.5 Å from its images. Its size is fixed, as are the atoms at its second boundary, 14.5 Å away. The perfect crystal's cell has 216 sites, and meshes that are about as dense. A learned potential proposed the defect's forms and the hops between them, some of several atoms at once, within about 4.5 Å of the boundary. An optimiser of ours then relaxed on r²SCAN's forces the forms that might be lowest, and the forms and saddles of the lowest routes, aiming at 0.03 eV/Å, on 3 k-points and with a Gaussian smearing of 0.01 eV. It passed by those of the host's hops that the potential, corrected by the case's DFT results, put about 0.3 eV or more under their route's top. Hops in which atoms pass from site to site in a ring round the cell were left out. Each relaxed hop was traced from end to end, in steps that move no atom by more than about 0.7 Å, so a short one may have no points but its ends and its top. No frequencies were calculated. Each energy is a single point on 3 k-points, with a search for lower electronic states, extrapolated from a smearing of 0.01 eV. In the hybrids that search is the program's lighter one. The other methods are such single points on r²SCAN's deciding structures, on 3 k-points, scaled to their own volume of Si: HSE06 (300 eV, lengths × 0.999), DD-PBE0 (300 eV, lengths × 1.0024) and PBEsol (300 eV, lengths × 0.9978). Lengths, charges and moments are r²SCAN's. DD-PBE0 is a dielectric-dependent hybrid, whose share of exact exchange, 0.085, is one over r²SCAN's electronic permittivity of the host. Levels are means over the k-points, counted from the perfect crystal's valence edge. One with little share near the defect is the host's. A route is a chain of hops that carries B on without end, at least partly along the named direction, and its migration barrier is its highest point over that defect's lowest form. A guest and its vacancy or extra atom travel together, within about half the cell's width, so routes on which they part are left out. Each migration barrier counts from the lowest state in its own cell, so where the boundary binds the mover it can have a higher one than the crystal and still carry more.", "known_errors": "In random cases with a gap, a second search, twice as hard and on another potential, changed the easiest direction's value by 0.14 eV on average (10% of the mean value), and by over 0.1 eV in 2 of 12, and the other direction's by 0.05 eV on average (3% of the mean value), and by over 0.1 eV in 1 of 10. In tests, mostly of metals' grain boundaries, a new search in a cell of about twice the area changed the easiest direction's value by 0.15 eV on average (8% of the mean value), and by over 0.1 eV in 7 of 12, and the other direction's by 0.13 eV on average (6% of the mean value), and by over 0.1 eV in 3 of 11. One ordered boundary or interface at 0 K isn't a real one, which is more disordered and has many routes.", "lab_check": "Too few measurements could be compared to pass or fail our migration barriers in semiconductors. The mean error of r²SCAN was 1.39 eV for 5 activation energies of guests in polycrystalline Si, two of them of one guest (51% of their size, with 4 of ours too low). A dopant's measured one includes the cost of forming the defect that carries it, which a migration barrier doesn't. Counted instead from the dopant on its site, as we did only afterwards, As's two values are 30 and 33% too low.", "clean_boundary": {"method": "r²SCAN", "crystal": "diamond", "sigma": 11, "disorientation_deg": 50.48, "energy_J_m2": 0.437, "excess_volume_A": 0.03, "work_of_separation_J_m2": 2.91, "roomiest_hole_radius_A": 2.64, "roomiest_hole_radius_in_the_bulk_A": 2.36, "repeat_in_coincidence_cells": 1, "found_by": "A search of 6,220 trials on interatomic potentials, ranked by the learned PET-MAD, varied the grains' slide, the boundary's number of atoms and its repeat, at the crystal's composition. r²SCAN relaxed the lowest candidates, and this is the lowest of those that ended soundly, or the simplest that ties with it."}, "gap_of_the_perfect_crystal_eV": {"r²SCAN": 0.77, "HSE06": 1.13, "DD-PBE0": 0.99, "PBEsol": 0.47}, "doubts": ["Some of these results are doubtful; see the notes after them."], "in_the_perfect_crystal": [{"defect": "B as an interstitial, or on a site beside an interstitial Si atom", "searched": {"PET-MAD": {"starts": 104, "forms": 9, "paths": 348}, "r²SCAN": {"forms": 4, "paths": 3, "further_tops_looked_at": 17}}, "forms": [{"form": "A", "B": {"neighbours_A": {"Si": [2.02, 2.09, 2.24, 2.25, 2.25]}, "next_atom_beyond_those_A": 3.74, "Voronoi_volume_A3": 14.6, "from_the_nearest_Si_site_A": 0.06, "Bader_charge_e": -1.57, "moment_muB": 0.0}, "Si_atom_farthest_off_a_site": {"neighbours_A": {"B": [2.02]}, "next_atom_beyond_those_A": 2.5, "Voronoi_volume_A3": 14.7, "from_the_nearest_Si_site_A": 1.96}, "B_to_that_A": 2.02, "host_atoms_well_off_their_sites": 1, "levels": {"r²SCAN": {"highest_filled": {"eV": 0.93, "share_near_the_defect": 0.15}, "lowest_empty": {"eV": 1.0, "share_near_the_defect": 0.19}}, "HSE06": {"highest_filled": {"eV": 1.29, "share_near_the_defect": 0.16}, "lowest_empty": {"eV": 1.36, "share_near_the_defect": 0.18}}}, "over_the_lowest_form_eV": {"r²SCAN": 0.0}}, {"form": "B", "B": {"neighbours_A": {"Si": [1.85, 1.94, 1.94]}, "next_atom_beyond_those_A": 3.24, "Voronoi_volume_A3": 16.5, "from_the_nearest_Si_site_A": 1.16, "Bader_charge_e": -2.13, "moment_muB": 0.32}, "levels": {"r²SCAN": {"highest_filled": {"eV": 0.52, "share_near_the_defect": 0.42}, "lowest_empty": {"eV": 0.77, "share_near_the_defect": 0.3}, "cell_moment_muB": 1.0}}, "over_the_lowest_form_eV": {"r²SCAN": 0.09}}, {"form": "C", "B": {"neighbours_A": {"Si": [2.19, 2.19, 2.19, 2.31, 2.31, 2.31]}, "next_atom_beyond_those_A": 3.33, "Voronoi_volume_A3": 14.3, "from_the_nearest_Si_site_A": 2.23, "Bader_charge_e": -0.76, "moment_muB": 0.28}, "levels": {"r²SCAN": {"highest_filled": {"eV": 0.09, "share_near_the_defect": 0.41}, "lowest_empty": {"eV": 0.71, "share_near_the_defect": 0.33}, "cell_moment_muB": 1.0}}, "over_the_lowest_form_eV": {"r²SCAN": 0.19}}], "main_hops": [{"hop": 1, "between_forms": ["B", "A"], "atoms_that_move_A": [["Si", 1.66], ["B", 1.13]], "B_at_the_top": {"neighbours_A": {"Si": [1.92, 1.97, 2.04]}, "next_atom_beyond_those_A": 2.77, "Voronoi_volume_A3": 17.5, "Bader_charge_e": -1.81, "moment_muB": 0.12}, "levels": {"r²SCAN": {"highest_filled": {"eV": 0.24, "share_near_the_defect": 0.54}, "lowest_empty": {"eV": 0.6, "share_near_the_defect": 0.49}, "cell_moment_muB": 1.0}}, "top_over_its_two_ends_eV": {"r²SCAN": [0.11, 0.2]}, "top_over_the_lowest_form_eV": {"r²SCAN": 0.2}}, {"hop": 2, "between_forms": ["B", "C"], "atoms_that_move_A": [["B", 1.37]], "B_at_the_top": {"neighbours_A": {"Si": [1.98, 2.01, 2.01]}, "next_atom_beyond_those_A": 2.58, "Voronoi_volume_A3": 14.7, "moment_muB": 0.3}, "levels": {"r²SCAN": {"highest_filled": {"eV": 0.08, "share_near_the_defect": 0.49}, "lowest_empty": {"eV": 0.77, "share_near_the_defect": 0.31}, "cell_moment_muB": 1.0}, "HSE06": {"highest_filled": {"eV": 0.22, "share_near_the_defect": 0.51}, "lowest_empty": {"eV": 1.11, "share_near_the_defect": 0.33}, "cell_moment_muB": 1.0}}, "top_over_its_two_ends_eV": {"r²SCAN": [0.18, 0.08]}, "top_over_the_lowest_form_eV": {"r²SCAN": 0.27}}], "lowest_route_in_any_direction": {"hops_in_a_repeat": 4, "repeat_A": 3.85, "highest_hop": 2, "migration_barrier_eV": {"r²SCAN": 0.27, "HSE06": 0.32, "DD-PBE0": 0.39, "PBEsol": 0.73}}}], "at_the_boundary": [{"defect": "B as an interstitial, or on a site beside an interstitial Si atom", "searched": {"PET-MAD": {"starts": 225, "forms": 117, "paths": 796}, "r²SCAN": {"forms": 15, "paths": 12, "further_tops_looked_at": 34}}, "forms": [{"form": "A", "B": {"height_A": 1.07, "neighbours_A": {"Si": [1.9, 2.02, 2.06, 2.06]}, "next_atom_beyond_those_A": 3.47, "Voronoi_volume_A3": 14.8, "from_the_nearest_Si_site_A": 0.71, "moment_muB": 0.02}, "Si_atom_farthest_off_a_site": {"height_A": 0.42, "neighbours_A": {"B": [1.9]}, "next_atom_beyond_those_A": 2.29, "Voronoi_volume_A3": 22.1, "from_the_nearest_Si_site_A": 1.31}, "B_to_that_A": 1.9, "host_atoms_well_off_their_sites": 1, "levels": {"r²SCAN": {"highest_filled": {"eV": -0.19, "share_near_the_defect": 0.11}, "lowest_empty": {"eV": 0.35, "share_near_the_defect": 0.49}, "cell_moment_muB": 1.0}, "HSE06": {"highest_filled": {"eV": -0.18, "share_near_the_defect": 0.13}, "lowest_empty": {"eV": 0.63, "share_near_the_defect": 0.51}, "cell_moment_muB": 1.0}}, "over_the_lowest_form_eV": {"r²SCAN": 0.0}}, {"form": "B", "B": {"height_A": 1.79, "neighbours_A": {"Si": [1.85, 1.89, 1.94]}, "next_atom_beyond_those_A": 3.21, "Voronoi_volume_A3": 18.0, "from_the_nearest_Si_site_A": 1.06, "moment_muB": 0.33}, "host_atoms_well_off_their_sites": 1, "levels": {"r²SCAN": {"highest_filled": {"eV": 0.65, "share_near_the_defect": 0.45}, "lowest_empty": {"eV": 0.95, "share_near_the_defect": 0.05}, "cell_moment_muB": 1.0}}, "over_the_lowest_form_eV": {"r²SCAN": 0.63}}, {"form": "C", "B": {"height_A": 1.04, "neighbours_A": {"Si": [1.91, 1.93, 2.04, 2.05]}, "next_atom_beyond_those_A": 3.02, "Voronoi_volume_A3": 14.4, "from_the_nearest_Si_site_A": 1.68, "moment_muB": 0.04}, "levels": {"r²SCAN": {"highest_filled": {"eV": 0.6, "share_near_the_defect": 0.43}, "lowest_empty": {"eV": 0.92, "share_near_the_defect": 0.17}, "cell_moment_muB": 0.33}}, "over_the_lowest_form_eV": {"r²SCAN": 0.7}}, {"form": "D", "B": {"height_A": 2.05, "neighbours_A": {"Si": [2.0, 2.0, 2.07, 2.07]}, "next_atom_beyond_those_A": 3.12, "Voronoi_volume_A3": 14.8, "from_the_nearest_Si_site_A": 1.64, "moment_muB": 0.31}, "levels": {"r²SCAN": {"highest_filled": {"eV": 0.02, "share_near_the_defect": 0.44}, "lowest_empty": {"eV": 0.68, "share_near_the_defect": 0.4}, "cell_moment_muB": 1.0}}, "over_the_lowest_form_eV": {"r²SCAN": 1.06}}], "main_hops": [{"hop": 1, "between_forms": ["C", "C"], "atoms_that_move_A": [["B", 1.44]], "B_at_the_top": {"height_A": 0.98, "neighbours_A": {"Si": [2.08, 2.15, 2.15, 2.16, 2.28, 2.29]}, "next_atom_beyond_those_A": 3.73, "Voronoi_volume_A3": 14.2, "moment_muB": 0.05}, "levels": {"r²SCAN": {"highest_filled": {"eV": 0.56, "share_near_the_defect": 0.38}, "lowest_empty": {"eV": 0.95, "share_near_the_defect": 0.05}, "cell_moment_muB": 0.33}, "HSE06": {"highest_filled": {"eV": 0.88, "share_near_the_defect": 0.38}, "lowest_empty": {"eV": 1.31, "share_near_the_defect": 0.05}, "cell_moment_muB": 0.33}}, "top_over_its_two_ends_eV": {"r²SCAN": [0.33, 0.33]}, "top_over_the_lowest_form_eV": {"r²SCAN": 1.03}}, {"hop": 2, "between_forms": ["B", "D"], "atoms_that_move_A": [["B", 2.38], ["Si", 0.82]], "B_at_the_top": {"height_A": 1.92, "neighbours_A": {"Si": [2.0, 2.08, 2.09, 2.3, 2.33, 2.44]}, "next_atom_beyond_those_A": 3.46, "Voronoi_volume_A3": 13.5, "moment_muB": 0.14}, "levels": {"r²SCAN": {"highest_filled": {"eV": 0.44, "share_near_the_defect": 0.47}, "lowest_empty": {"eV": 0.76, "share_near_the_defect": 0.41}, "cell_moment_muB": 1.0}, "HSE06": {"highest_filled": {"eV": 0.6, "share_near_the_defect": 0.49}, "lowest_empty": {"eV": 1.13, "share_near_the_defect": 0.38}, "cell_moment_muB": 1.0}}, "top_over_its_two_ends_eV": {"r²SCAN": [0.9, 0.47]}, "top_over_the_lowest_form_eV": {"r²SCAN": 1.53}}], "lowest_route_along_[1-10]": {"hops_in_a_repeat": 4, "repeat_A": {"[1-10]": 3.85, "[11-3]": 0.0}, "highest_hop": 1, "migration_barrier_eV": {"r²SCAN": 1.03, "HSE06": 1.24, "DD-PBE0": 1.07, "PBEsol": 0.81}}, "lowest_route_along_[11-3]": {"hops_in_a_repeat": 24, "repeat_A": {"[1-10]": 11.55, "[11-3]": 18.06}, "highest_hop": 2, "migration_barrier_eV": {"r²SCAN": 1.53, "HSE06": 1.67, "DD-PBE0": 1.52, "PBEsol": 1.29}}}], "result": {"in the perfect crystal": {"migration_barrier_eV": {"r²SCAN": 0.27, "HSE06": 0.32, "DD-PBE0": 0.39, "PBEsol": 0.73}}, "along [1-10]": {"migration_barrier_eV": {"r²SCAN": 1.03, "HSE06": 1.24, "DD-PBE0": 1.07, "PBEsol": 0.81}}, "along [11-3]": {"migration_barrier_eV": {"r²SCAN": 1.53, "HSE06": 1.67, "DD-PBE0": 1.52, "PBEsol": 1.29}}, "segregation_energy_eV_negative_if_bound": {"r²SCAN": -1.32, "HSE06": -1.42, "DD-PBE0": -1.22, "PBEsol": -0.71}, "easiest_top_over_the_lowest_state_in_the_perfect_crystal_eV": {"r²SCAN": -0.29, "HSE06": -0.18, "DD-PBE0": -0.15, "PBEsol": 0.1}, "easiest_direction_less_the_perfect_crystal_eV": {"r²SCAN": 0.76, "HSE06": 0.92, "DD-PBE0": 0.68, "PBEsol": 0.08}, "agreement": "The methods agree on the sign. In r²SCAN, HSE06, DD-PBE0 and PBEsol the migration barrier is higher along the boundary. They span 0.84 eV, or 91% of the largest.", "with_the_segregation_energy_counted": {"about": "That difference plus the segregation energy is the change in the activation energy of the flux that this defect carries, while it's dilute and in equilibrium with the perfect crystal. A strongly bound one soon fills its sites, and then gains less. Another defect may carry more.", "easiest_direction_less_the_perfect_crystal_eV": {"r²SCAN": -0.56, "HSE06": -0.49, "DD-PBE0": -0.54, "PBEsol": -0.62}, "agreement": "The methods agree on the sign. In r²SCAN, HSE06, DD-PBE0 and PBEsol that flux has a lower activation energy along the boundary. They span 0.13 eV, or 21% of the largest."}, "log10_rates": {"about": "The common logarithm of (kT/h) exp(−E/kT), per second, with that migration barrier as E. The prefactor is assumed, and entropies and correlation are left out, so it may be off by a few powers of ten. It's for a defect that is already there.", "at_400_C": {"easiest direction": {"r²SCAN": 5.4, "HSE06": 3.9, "DD-PBE0": 5.1, "PBEsol": 7.1, "spread": 3.2}, "perfect crystal": {"r²SCAN": 11.1, "HSE06": 10.8, "DD-PBE0": 10.2, "PBEsol": 7.7, "spread": 3.4}}, "at_1000_C": {"easiest direction": {"r²SCAN": 9.3, "HSE06": 8.5, "DD-PBE0": 9.2, "PBEsol": 10.2, "spread": 1.7}, "perfect crystal": {"r²SCAN": 12.4, "HSE06": 12.2, "DD-PBE0": 11.9, "PBEsol": 10.5, "spread": 1.9}}}}, "structures": {"of": "B as an interstitial, or on a site beside an interstitial Si atom, at the boundary, relaxed in r²SCAN", "cell_A": [[11.549, 0.0, 0.0], [0.0, 18.0565, 0.0], [0.0, 0.0, 29.0763]], "boundary_at_z_A": 14.54, "symbols": "Si Si Si Si Si Si Si Si Si Si Si Si Si Si Si Si Si Si Si Si Si Si Si Si Si Si Si Si Si Si Si Si Si Si Si Si Si Si Si Si Si Si Si Si Si Si Si Si Si Si Si Si Si Si Si Si Si Si Si Si Si Si Si Si Si Si Si Si Si Si Si Si Si Si Si Si Si Si Si Si Si Si Si Si Si Si Si Si Si Si Si Si Si Si Si Si Si Si Si Si Si Si Si Si Si Si Si Si Si Si Si Si Si Si Si Si Si Si Si Si Si Si Si Si Si Si Si Si Si Si Si Si Si Si Si Si Si Si Si Si Si Si Si Si Si Si Si Si Si Si Si Si Si Si Si Si Si Si Si Si Si Si Si Si Si Si Si Si Si Si Si Si Si Si Si Si Si Si Si Si Si Si Si Si Si Si Si Si Si Si Si Si Si Si Si Si Si Si Si Si Si Si Si Si Si Si Si Si Si Si Si Si Si Si Si Si Si Si Si Si Si Si Si Si Si Si Si Si Si Si Si Si Si Si Si Si Si Si Si Si Si Si Si Si Si Si Si Si Si Si Si Si Si Si Si Si Si Si Si Si Si Si Si Si Si Si Si Si Si Si Si Si Si Si Si Si Si Si Si Si Si Si Si Si Si Si Si Si Si Si Si Si Si Si Si Si Si Si Si Si B", "lowest_form_A": [[1.92, 2.12, 0.17], [0.0, 5.42, 0.38], [0.0, 0.84, 0.59], [1.92, 4.23, 1.09], [1.92, 8.54, 1.34], [0.0, 7.3, 1.78], [1.92, 16.33, 27.29], [0.0, 17.57, 27.74], [0.0, 13.26, 27.99], [1.92, 9.87, 28.49], [1.92, 14.45, 28.7], [0.0, 11.14, 28.9], [5.77, 2.12, 0.17], [3.85, 5.42, 0.38], [3.85, 0.84, 0.59], [5.77, 4.23, 1.09], [5.77, 8.54, 1.34], [3.85, 7.3, 1.78], [5.77, 16.33, 27.29], [3.85, 17.57, 27.74], [3.85, 13.26, 27.99], [5.77, 9.87, 28.49], [5.77, 14.45, 28.7], [3.85, 11.14, 28.9], [9.62, 2.12, 0.17], [7.7, 5.42, 0.38], [7.7, 0.84, 0.59], [9.62, 4.23, 1.09], [9.62, 8.54, 1.34], [7.7, 7.3, 1.78], [9.62, 16.33, 27.29], [7.7, 17.57, 27.74], [7.7, 13.26, 27.99], [9.62, 9.87, 28.49], [9.62, 14.45, 28.7], [7.7, 11.14, 28.9], [1.92, 14.84, 2.07], [0.0, 11.52, 2.12], [1.92, 10.38, 2.76], [0.0, 0.18, 2.81], [0.0, 13.71, 2.87], [1.93, 16.94, 3.26], [1.92, 3.63, 3.38], [-0.0, 2.33, 3.86], [0.0, 6.8, 4.12], [1.93, 5.58, 4.69], [1.92, 9.97, 5.0], [0.0, 13.32, 5.22], [-0.0, 8.75, 5.49], [1.93, 16.58, 5.62], [1.93, 12.12, 5.91], [-0.0, 1.91, 6.17], [0.0, 15.38, 6.31], [1.93, 0.66, 6.66], [1.93, 5.15, 7.0], [-0.01, 3.89, 7.47], [-0.0, 8.37, 7.81], [1.93, 11.71, 8.23], [1.93, 7.12, 8.31], [0.0, 14.97, 8.64], [0.0, 10.5, 8.89], [1.93, 0.26, 8.96], [1.93, 13.77, 9.33], [0.01, 17.13, 9.54], [-0.02, 3.46, 9.77], [1.92, 2.22, 10.27], [1.93, 6.7, 10.62], [-0.03, 5.44, 11.04], [0.0, 10.13, 11.26], [1.93, 13.38, 11.67], [1.92, 8.84, 11.72], [0.04, 16.76, 11.8], [1.93, 15.57, 12.42], [0.0, 12.24, 12.46], [1.95, 1.9, 12.6], [0.07, 0.58, 13.25], [0.14, 4.73, 13.26], [1.92, 8.15, 13.94], [1.23, 2.84, 14.96], [0.04, 6.8, 14.32], [1.93, 15.92, 14.72], [0.0, 12.62, 14.91], [0.02, 17.22, 15.15], [1.93, 13.8, 15.63], [1.92, 9.48, 15.86], [0.0, 10.72, 16.31], [1.92, 3.05, 17.14], [0.02, 6.47, 16.63], [1.92, 7.64, 17.29], [-0.01, 17.82, 17.4], [-0.04, 4.32, 17.52], [1.92, 0.92, 18.09], [1.92, 14.39, 17.93], [-0.01, 15.67, 18.43], [-0.0, 11.22, 18.66], [1.92, 12.44, 19.24], [1.92, 8.06, 19.54], [-0.02, 4.73, 19.83], [-0.0, 9.28, 20.04], [1.92, 1.38, 20.38], [1.93, 5.92, 20.47], [-0.01, 16.1, 20.75], [-0.01, 2.65, 20.89], [1.92, 17.3, 21.36], [1.92, 12.88, 21.56], [-0.01, 14.13, 22.06], [-0.0, 9.67, 22.36], [1.93, 6.33, 22.79], [1.92, 10.92, 22.88], [-0.01, 3.07, 23.2], [-0.0, 7.54, 23.44], [1.92, 17.73, 23.64], [1.92, 4.27, 23.88], [-0.0, 0.92, 24.08], [-0.0, 14.58, 24.38], [1.92, 15.79, 24.98], [1.92, 11.34, 25.2], [-0.0, 12.64, 25.7], [-0.0, 7.91, 25.81], [1.92, 4.68, 26.21], [1.92, 9.2, 26.26], [-0.0, 1.35, 26.32], [1.92, 2.48, 26.96], [-0.0, 5.81, 27.0], [5.78, 14.84, 2.08], [3.85, 11.52, 2.11], [5.77, 10.38, 2.75], [3.85, 0.18, 2.81], [3.85, 13.71, 2.87], [5.78, 16.95, 3.27], [5.78, 3.63, 3.38], [3.85, 2.33, 3.86], [3.85, 6.8, 4.12], [5.78, 5.58, 4.69], [5.77, 9.98, 5.0], [3.85, 13.32, 5.21], [3.85, 8.75, 5.49], [5.78, 16.58, 5.64], [5.78, 12.12, 5.91], [3.85, 1.92, 6.17], [3.85, 15.38, 6.3], [5.78, 0.66, 6.71], [5.78, 5.15, 7.0], [3.86, 3.89, 7.48], [3.86, 8.37, 7.81], [5.78, 11.71, 8.24], [5.79, 7.12, 8.31], [3.85, 14.97, 8.63], [3.85, 10.5, 8.89], [5.78, 0.29, 9.03], [5.78, 13.78, 9.33], [3.85, 17.12, 9.53], [3.86, 3.47, 9.79], [5.77, 2.22, 10.4], [5.79, 6.71, 10.62], [3.88, 5.42, 11.1], [3.85, 10.13, 11.26], [5.77, 13.39, 11.67], [5.78, 8.84, 11.72], [3.83, 16.75, 11.78], [5.76, 15.59, 12.42], [3.85, 12.24, 12.46], [5.78, 1.72, 12.75], [3.81, 0.55, 13.19], [3.72, 4.73, 13.34], [5.75, 8.12, 13.93], [5.72, 3.61, 14.12], [3.82, 6.82, 14.32], [5.76, 15.95, 14.72], [3.85, 12.62, 14.91], [3.82, 17.25, 15.13], [5.77, 13.82, 15.62], [5.76, 9.46, 15.85], [3.85, 10.72, 16.31], [5.77, 3.17, 16.59], [3.83, 6.48, 16.63], [5.76, 7.62, 17.28], [3.85, 17.83, 17.39], [3.89, 4.31, 17.46], [5.77, 1.08, 17.83], [5.78, 14.39, 17.92], [3.86, 15.68, 18.43], [3.85, 11.22, 18.66], [5.78, 12.44, 19.23], [5.77, 8.04, 19.53], [3.86, 4.72, 19.8], [3.85, 9.28, 20.04], [5.78, 1.44, 20.2], [5.78, 5.91, 20.47], [3.85, 16.1, 20.75], [3.86, 2.65, 20.89], [5.78, 17.36, 21.26], [5.78, 12.88, 21.56], [3.86, 14.14, 22.06], [3.85, 9.67, 22.36], [5.78, 6.33, 22.79], [5.78, 10.92, 22.88], [3.86, 3.07, 23.2], [3.85, 7.54, 23.44], [5.78, 17.75, 23.58], [5.78, 4.27, 23.88], [3.85, 0.92, 24.08], [3.85, 14.58, 24.38], [5.78, 15.81, 24.95], [5.78, 11.34, 25.2], [3.85, 12.64, 25.7], [3.85, 7.91, 25.81], [5.78, 4.68, 26.22], [5.77, 9.2, 26.27], [3.85, 1.35, 26.32], [5.78, 2.49, 26.96], [3.85, 5.81, 27.0], [9.62, 14.84, 2.08], [7.7, 11.52, 2.12], [9.62, 10.38, 2.76], [7.7, 0.18, 2.81], [7.7, 13.71, 2.87], [9.62, 16.95, 3.27], [9.62, 3.63, 3.37], [7.7, 2.33, 3.87], [7.7, 6.81, 4.12], [9.62, 5.58, 4.69], [9.63, 9.98, 5.0], [7.7, 13.32, 5.21], [7.7, 8.76, 5.48], [9.62, 16.58, 5.64], [9.62, 12.12, 5.91], [7.7, 1.92, 6.19], [7.7, 15.38, 6.3], [9.62, 0.66, 6.71], [9.62, 5.15, 7.0], [7.7, 3.88, 7.51], [7.7, 8.38, 7.79], [9.62, 11.71, 8.24], [9.61, 7.13, 8.3], [7.7, 14.97, 8.63], [7.7, 10.5, 8.9], [9.63, 0.29, 9.03], [9.63, 13.78, 9.33], [7.7, 17.12, 9.53], [7.7, 3.45, 9.83], [9.63, 2.22, 10.4], [9.6, 6.72, 10.61], [7.7, 5.4, 11.14], [7.7, 10.14, 11.28], [9.64, 13.4, 11.67], [9.63, 8.84, 11.72], [7.71, 16.71, 11.78], [9.65, 15.6, 12.42], [7.7, 12.27, 12.46], [9.64, 1.72, 12.76], [7.71, 0.49, 13.21], [7.71, 4.77, 13.44], [9.66, 8.11, 13.93], [9.71, 3.61, 14.13], [7.7, 6.88, 14.35], [9.64, 15.94, 14.72], [7.7, 12.62, 14.91], [7.7, 17.21, 15.13], [9.63, 13.81, 15.63], [9.64, 9.46, 15.85], [7.7, 10.7, 16.29], [9.64, 3.18, 16.6], [7.7, 6.5, 16.64], [9.64, 7.62, 17.28], [7.7, 17.85, 17.36], [7.7, 4.31, 17.4], [9.62, 1.08, 17.83], [9.62, 14.39, 17.92], [7.7, 15.7, 18.42], [7.7, 11.2, 18.64], [9.62, 12.44, 19.24], [9.63, 8.05, 19.53], [7.7, 4.71, 19.75], [7.7, 9.27, 20.03], [9.62, 1.44, 20.2], [9.6, 5.92, 20.48], [7.7, 16.11, 20.74], [7.7, 2.66, 20.85], [9.62, 17.36, 21.26], [9.62, 12.88, 21.56], [7.7, 14.14, 22.06], [7.7, 9.66, 22.35], [9.61, 6.33, 22.8], [9.62, 10.92, 22.88], [7.7, 3.07, 23.18], [7.7, 7.54, 23.45], [9.62, 17.75, 23.58], [9.62, 4.27, 23.88], [7.7, 0.92, 24.07], [7.7, 14.58, 24.37], [9.62, 15.81, 24.95], [9.62, 11.34, 25.2], [7.7, 12.64, 25.7], [7.7, 7.92, 25.81], [9.62, 4.68, 26.22], [9.62, 9.2, 26.27], [7.7, 1.34, 26.32], [9.62, 2.49, 26.96], [7.7, 5.81, 27.01], [1.95, 3.77, 13.47]], "top_of_the_easiest_route_A": [[1.92, 2.12, 0.17], [0.0, 5.42, 0.38], [0.0, 0.84, 0.59], [1.92, 4.23, 1.09], [1.92, 8.54, 1.34], [0.0, 7.3, 1.78], [1.92, 16.33, 27.29], [0.0, 17.57, 27.74], [0.0, 13.26, 27.99], [1.92, 9.87, 28.49], [1.92, 14.45, 28.7], [0.0, 11.14, 28.9], [5.77, 2.12, 0.17], [3.85, 5.42, 0.38], [3.85, 0.84, 0.59], [5.77, 4.23, 1.09], [5.77, 8.54, 1.34], [3.85, 7.3, 1.78], [5.77, 16.33, 27.29], [3.85, 17.57, 27.74], [3.85, 13.26, 27.99], [5.77, 9.87, 28.49], [5.77, 14.45, 28.7], [3.85, 11.14, 28.9], [9.62, 2.12, 0.17], [7.7, 5.42, 0.38], [7.7, 0.84, 0.59], [9.62, 4.23, 1.09], [9.62, 8.54, 1.34], [7.7, 7.3, 1.78], [9.62, 16.33, 27.29], [7.7, 17.57, 27.74], [7.7, 13.26, 27.99], [9.62, 9.87, 28.49], [9.62, 14.45, 28.7], [7.7, 11.14, 28.9], [1.92, 14.84, 2.08], [0.0, 11.52, 2.12], [1.92, 10.38, 2.76], [0.0, 0.18, 2.81], [0.0, 13.71, 2.87], [1.92, 16.94, 3.27], [1.92, 3.62, 3.38], [-0.0, 2.33, 3.87], [-0.0, 6.8, 4.12], [1.92, 5.57, 4.7], [1.92, 9.97, 5.01], [0.0, 13.31, 5.22], [-0.0, 8.74, 5.5], [1.92, 16.58, 5.64], [1.92, 12.11, 5.92], [-0.0, 1.91, 6.18], [0.0, 15.37, 6.31], [1.92, 0.66, 6.69], [1.92, 5.14, 7.01], [-0.0, 3.88, 7.5], [-0.01, 8.36, 7.82], [1.92, 11.7, 8.24], [1.91, 7.11, 8.32], [0.0, 14.96, 8.63], [-0.0, 10.49, 8.9], [1.92, 0.28, 9.01], [1.93, 13.77, 9.33], [0.0, 17.11, 9.53], [-0.01, 3.45, 9.82], [1.92, 2.22, 10.36], [1.9, 6.71, 10.63], [0.01, 5.38, 11.15], [0.0, 10.12, 11.28], [1.93, 13.38, 11.67], [1.93, 8.83, 11.73], [0.01, 16.72, 11.78], [1.94, 15.58, 12.42], [0.0, 12.24, 12.46], [1.95, 1.73, 12.69], [0.01, 0.49, 13.22], [0.04, 4.72, 13.44], [1.94, 8.12, 13.94], [2.0, 3.49, 14.28], [0.01, 6.84, 14.36], [1.92, 15.91, 14.72], [-0.0, 12.6, 14.91], [0.0, 17.2, 15.14], [1.92, 13.79, 15.63], [1.93, 9.46, 15.86], [0.0, 10.71, 16.3], [1.9, 3.17, 16.7], [0.0, 6.5, 16.66], [1.93, 7.64, 17.3], [-0.0, 17.84, 17.37], [-0.02, 4.32, 17.44], [1.92, 1.06, 17.86], [1.92, 14.4, 17.92], [-0.0, 15.69, 18.42], [0.0, 11.22, 18.65], [1.92, 12.45, 19.24], [1.93, 8.06, 19.54], [-0.01, 4.72, 19.78], [0.0, 9.28, 20.04], [1.92, 1.44, 20.21], [1.92, 5.92, 20.46], [-0.0, 16.11, 20.74], [-0.0, 2.66, 20.86], [1.92, 17.36, 21.27], [1.92, 12.89, 21.56], [-0.0, 14.15, 22.05], [0.0, 9.68, 22.36], [1.92, 6.33, 22.78], [1.92, 10.93, 22.88], [-0.0, 3.08, 23.18], [0.0, 7.54, 23.44], [1.92, 17.75, 23.58], [1.92, 4.27, 23.87], [-0.0, 0.92, 24.07], [-0.0, 14.59, 24.37], [1.92, 15.82, 24.95], [1.92, 11.35, 25.2], [-0.0, 12.64, 25.7], [0.0, 7.92, 25.81], [1.92, 4.68, 26.21], [1.92, 9.2, 26.26], [-0.0, 1.34, 26.32], [1.92, 2.48, 26.96], [0.0, 5.81, 27.0], [5.77, 14.84, 2.08], [3.85, 11.52, 2.12], [5.77, 10.38, 2.76], [3.85, 0.18, 2.81], [3.85, 13.71, 2.88], [5.77, 16.94, 3.27], [5.78, 3.62, 3.38], [3.85, 2.33, 3.86], [3.85, 6.8, 4.12], [5.78, 5.57, 4.7], [5.78, 9.97, 5.01], [3.85, 13.31, 5.22], [3.85, 8.74, 5.5], [5.78, 16.58, 5.64], [5.78, 12.11, 5.92], [3.85, 1.91, 6.18], [3.85, 15.37, 6.31], [5.78, 0.66, 6.69], [5.78, 5.14, 7.01], [3.85, 3.88, 7.49], [3.85, 8.36, 7.82], [5.78, 11.7, 8.24], [5.79, 7.11, 8.32], [3.85, 14.97, 8.64], [3.85, 10.49, 8.9], [5.78, 0.28, 9.01], [5.77, 13.77, 9.33], [3.85, 17.13, 9.53], [3.85, 3.45, 9.8], [5.78, 2.22, 10.36], [5.79, 6.71, 10.63], [3.85, 5.44, 11.05], [3.85, 10.12, 11.27], [5.77, 13.38, 11.67], [5.77, 8.83, 11.73], [3.85, 16.76, 11.79], [5.76, 15.58, 12.42], [3.85, 12.23, 12.46], [5.75, 1.73, 12.69], [3.85, 0.52, 13.33], [3.85, 4.72, 13.28], [5.76, 8.12, 13.94], [5.7, 3.49, 14.28], [3.85, 6.8, 14.36], [5.78, 15.91, 14.72], [3.85, 12.61, 14.91], [3.85, 17.16, 15.18], [5.78, 13.79, 15.63], [5.77, 9.46, 15.86], [3.85, 10.71, 16.31], [5.8, 3.17, 16.69], [3.85, 6.48, 16.66], [5.77, 7.64, 17.3], [3.85, 17.84, 17.39], [3.85, 4.3, 17.44], [5.78, 1.06, 17.86], [5.78, 14.4, 17.92], [3.85, 15.69, 18.43], [3.85, 11.22, 18.66], [5.78, 12.45, 19.24], [5.77, 8.06, 19.54], [3.85, 4.72, 19.77], [3.85, 9.29, 20.04], [5.78, 1.44, 20.21], [5.78, 5.92, 20.46], [3.85, 16.11, 20.75], [3.85, 2.66, 20.86], [5.78, 17.36, 21.27], [5.78, 12.89, 21.56], [3.85, 14.15, 22.06], [3.85, 9.68, 22.36], [5.78, 6.33, 22.78], [5.78, 10.93, 22.88], [3.85, 3.08, 23.18], [3.85, 7.54, 23.44], [5.78, 17.75, 23.58], [5.78, 4.27, 23.87], [3.85, 0.92, 24.07], [3.85, 14.59, 24.38], [5.78, 15.82, 24.95], [5.78, 11.35, 25.2], [3.85, 12.64, 25.7], [3.85, 7.91, 25.8], [5.78, 4.68, 26.21], [5.77, 9.2, 26.26], [3.85, 1.34, 26.32], [5.78, 2.48, 26.96], [3.85, 5.81, 27.0], [9.62, 14.84, 2.08], [7.7, 11.52, 2.12], [9.62, 10.38, 2.76], [7.7, 0.18, 2.81], [7.7, 13.71, 2.87], [9.62, 16.94, 3.28], [9.62, 3.63, 3.38], [7.7, 2.33, 3.87], [7.7, 6.8, 4.12], [9.62, 5.58, 4.7], [9.62, 9.97, 5.0], [7.7, 13.31, 5.22], [7.7, 8.74, 5.5], [9.62, 16.58, 5.64], [9.62, 12.12, 5.92], [7.7, 1.91, 6.18], [7.7, 15.37, 6.31], [9.62, 0.66, 6.71], [9.62, 5.14, 7.01], [7.7, 3.88, 7.5], [7.71, 8.36, 7.82], [9.62, 11.7, 8.24], [9.62, 7.1, 8.35], [7.7, 14.96, 8.63], [7.7, 10.49, 8.9], [9.62, 0.28, 9.03], [9.62, 13.77, 9.33], [7.7, 17.11, 9.53], [7.71, 3.45, 9.82], [9.62, 2.21, 10.42], [9.62, 6.68, 10.67], [7.69, 5.38, 11.15], [7.7, 10.12, 11.28], [9.62, 13.38, 11.67], [9.62, 8.82, 11.73], [7.69, 16.71, 11.78], [9.62, 15.57, 12.42], [7.7, 12.24, 12.46], [9.62, 1.71, 12.76], [7.69, 0.49, 13.22], [7.66, 4.72, 13.44], [9.62, 8.11, 13.94], [9.62, 3.58, 14.17], [7.69, 6.84, 14.36], [9.62, 15.92, 14.72], [7.7, 12.6, 14.91], [7.7, 17.2, 15.14], [9.62, 13.8, 15.63], [9.62, 9.46, 15.86], [7.7, 10.71, 16.3], [9.62, 3.18, 16.62], [7.7, 6.5, 16.66], [9.62, 7.64, 17.3], [7.7, 17.84, 17.37], [7.71, 4.32, 17.44], [9.62, 1.08, 17.83], [9.62, 14.4, 17.92], [7.7, 15.69, 18.42], [7.7, 11.22, 18.65], [9.62, 12.44, 19.23], [9.62, 8.06, 19.55], [7.71, 4.72, 19.78], [7.7, 9.28, 20.04], [9.62, 1.45, 20.2], [9.62, 5.92, 20.48], [7.7, 16.11, 20.74], [7.7, 2.66, 20.86], [9.62, 17.37, 21.26], [9.62, 12.88, 21.55], [7.7, 14.15, 22.05], [7.7, 9.68, 22.36], [9.62, 6.34, 22.79], [9.62, 10.92, 22.88], [7.7, 3.08, 23.18], [7.7, 7.54, 23.44], [9.62, 17.75, 23.58], [9.62, 4.27, 23.88], [7.7, 0.92, 24.07], [7.7, 14.59, 24.37], [9.62, 15.82, 24.95], [9.62, 11.35, 25.2], [7.7, 12.64, 25.7], [7.7, 7.92, 25.81], [9.62, 4.68, 26.21], [9.62, 9.2, 26.26], [7.7, 1.34, 26.32], [9.62, 2.48, 26.96], [7.7, 5.81, 27.0], [3.84, 2.66, 13.56]]}, "notes_on_the_results": {"doubts": ["For B as an interstitial, or on a site beside an interstitial Si atom, at the boundary: in DD-PBE0, the program doubts its electronic state at its highest point along [1-10].", "For B as an interstitial, or on a site beside an interstitial Si atom, in the perfect crystal: in r²SCAN, HSE06, DD-PBE0 and PBEsol, its lowest form has a filled level above the crystal's conduction edge, so the defect's own charge there may not be the cell's.", "For B as an interstitial, or on a site beside an interstitial Si atom, in the perfect crystal: in DD-PBE0, the program doubts its electronic state at its lowest form."]}, "run_times": ["search for forms and paths on the learned potential PET-MAD (301 atoms): 21,153 s on 16 vCPUs (AMD EPYC 9755).", "r²SCAN relaxations of forms, paths and saddles in the DFT code, 14 runs (301 atoms): 28 to 276 s each on one H100.", "search for forms and paths on the learned potential PET-MAD, 16 runs (217 to 301 atoms): 4 to 11,876 s each on 8 vCPUs (AMD EPYC, AMD EPYC 9755, Intel Xeon).", "force constants on the learned potential PET-MAD, from which DFT's optimiser starts, 3 runs (301 atoms): 313 to 537 s each on 8 vCPUs (AMD EPYC 9755).", "r²SCAN single point, with a search for lower electronic states, in the DFT code, 7 runs (300 to 301 atoms): 17 to 33 s each on one H100.", "HSE06 stresses of the perfect crystal, for its lattice, in the DFT code (2 atoms): 7 s on 16 vCPUs (AMD EPYC).", "HSE06 single point, with a search for lower electronic states, in the DFT code, 5 runs (216 to 301 atoms): 27 to 40 s each on one H100.", "r²SCAN electronic permittivity of the perfect crystal (2 atoms): 3 s on 16 vCPUs (AMD EPYC).", "DD-PBE0 stresses of the perfect crystal, for its lattice, in the DFT code (2 atoms): 12 s on 16 vCPUs (AMD EPYC).", "DD-PBE0 single point, with a search for lower electronic states, in the DFT code, 4 runs (300 to 301 atoms): 34 to 57 s each on one H100.", "PBEsol stresses of the perfect crystal, for its lattice, in the DFT code (2 atoms): 3 s on 16 vCPUs (AMD EPYC).", "PBEsol single point, with a search for lower electronic states, in the DFT code, 4 runs (300 to 301 atoms): 13 to 24 s each on one H100.", "r²SCAN band edges of the perfect crystal (2 atoms): 3 s on 16 vCPUs (AMD EPYC).", "HSE06 band edges of the perfect crystal (2 atoms): 5 s on 16 vCPUs (AMD EPYC).", "DD-PBE0 band edges of the perfect crystal (2 atoms): 5 s on 16 vCPUs (AMD EPYC).", "PBEsol band edges of the perfect crystal (2 atoms): 3 s on 16 vCPUs (AMD EPYC).", "r²SCAN relaxations of forms, paths and saddles in the DFT code, 13 runs (217 atoms): 221 to 12,190 s each on 8 vCPUs (AMD EPYC, Intel Xeon).", "r²SCAN single point, with a search for lower electronic states, in the DFT code, in which at least one calculation stopped for want of memory (217 atoms): 717 s on 8 vCPUs (Intel Xeon).", "r²SCAN single point, with a search for lower electronic states, in the DFT code (217 atoms): 20 s on one H200.", "r²SCAN single point, with a search for lower electronic states, in the DFT code, 5 runs (216 to 217 atoms): 214 to 1,197 s each on 8 vCPUs (AMD EPYC).", "HSE06 single point, with a search for lower electronic states, in the DFT code, 2 runs (217 atoms): 22 to 25 s each on one H200.", "DD-PBE0 single point, with a search for lower electronic states, in the DFT code, 3 runs (216 to 217 atoms): 27 to 37 s each on one H200.", "PBEsol single point, with a search for lower electronic states, in the DFT code, in which at least one calculation stopped for want of memory (217 atoms): 297 s on 8 vCPUs (AMD EPYC).", "PBEsol single point, with a search for lower electronic states, in the DFT code (217 atoms): 17 s on one H200.", "PBEsol single point, with a search for lower electronic states, in the DFT code, 2 runs (216 to 217 atoms): 182 to 428 s each on 8 vCPUs (AMD EPYC, Intel Xeon)."]}